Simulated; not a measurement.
{"formula": "HfCo4Ga", "space_group": "F-43m", "property": "magnetic moments under pressure", "method": {"name": "r²SCAN, from cells of slightly less and more volume with the shape and atoms relaxed, at 0 K", "program": "dft", "known_error": "In our tests of r²SCAN on three strongly magnetic metals, the net moment's fall with pressure was within 12% of the measured one in two of them, but three times too small in YFe₂, and in 29 crystals whose d ln m/d ln V was 1 or more, another meta-GGA found no magnetic order in half, and typically differed by a factor of two in the rest."}, "notes": ["The values leave out spin–orbit coupling.", "The remaining notes are on the crystal's structure and ground state.", "r²SCAN puts the magnetic metals Cr, Fe and Co too low in energy beside many of their compounds, so one that has been made can seem unstable, most of all where that element is among its competing phases.", "r²SCAN can give a metal moments that are too large, or that the real one lacks, and can choose the wrong order."], "caution": "Some of these results are doubtful; see the notes after them.", "values": {"log_moment_slope_with_log_volume": 3.17, "hydrostatic_bulk_modulus_GPa": 127}, "structure": {"cell": {"a": 6.773}, "sites": [["Hf", "4a", 0, 0, 0], ["Co", "16e", 0.6254, 0.6254, 0.6254], ["Ga", "4c", 0.25, 0.25, 0.25]], "relaxed_in": "r²SCAN", "starting_structure": "a calculated one from the Alexandria database"}, "ground_state": {"method": "r²SCAN", "program": "dft", "energy_above_hull_meV_per_atom": 102, "magnetic_order": "ferromagnetic"}, "notes_on_the_results": {"notes": ["With 2% less and more volume (steps of 0.02 in ln V), and the shape and atoms relaxed, in the same magnetic order, the pressure changes by +2.43 and −2.67 GPa, which is a bulk modulus of 127 GPa.", "The integral of the spin density's size, which is 1.33 μB per atom, changes by −7.66% when squeezed and by +5.02% when stretched, so d ln m/d ln V is 3.17. The net moment changes by −0.658 and +0.428 μB per formula unit.", "Its elastic constants didn't settle whether the structure is mechanically stable, and these results are for it with its symmetry kept."]}, "run_times": {"this_property": ["r²SCAN relaxation in a fixed cell, 3 runs (6 atoms, 11×11×11 k-mesh, spin-polarised): from 15 s (1 step) to 21 s (3 steps) on 16 vCPUs (Intel Xeon), summing to 55 s."]}}